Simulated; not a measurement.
{"formula": "Cs2P2S6", "space_group": "Immm", "property": "infrared spectrum", "method": {"name": "r²SCAN+rVV10, from the harmonic vibrations at Γ and the Born charges, with the response to a field in r²SCAN", "program": "dft", "known_error": "In our tests of r²SCAN on 200 measured infrared and Raman lines of 41 crystals, half of the frequencies were within 1.6% and nine in ten within 7%, soft ones worst, but no intensity was compared with a measurement."}, "notes": ["By symmetry, the optical modes are 5Ag + 3B1g + 3B2g + 4B3g, seen in Raman spectra alone; 4B1u + 3B2u + 4B3u, seen in infrared spectra alone; and Au, seen in neither.", "Only a few kinds of bond are examined in naming a mode's motion, so it may also stretch others.", "The lines are at their harmonic, transverse frequencies. Stability away from Γ wasn't calculated. Intensities are areas, averaged over directions and for a mole of the formula as it's written. A relative one has the largest as 100, and is null where symmetry forbids the line. Brackets give the direction of the field that is absorbed. Only the main shares of the kinetic energy are given.", "The remaining notes are on the crystal's structure and ground state.", "The gap in r²SCAN+rVV10 is typically 20 to 30% too narrow, by our tests."], "caution": "Some of these results are doubtful; see the notes after them.", "values": {"infrared_active_lines": 11, "strongest_line_cm-1": 535, "its_intensity_km_per_mol": 1032, "total_intensity_km_per_mol": 2490, "highest_polar_longitudinal_frequency_cm-1": 688, "lines": [{"frequency_cm-1": 33, "symmetry": "B3g", "relative_intensity": null, "raman_active": true, "kinetic_energy": "Cs 67%, S 28%"}, {"frequency_cm-1": 56, "symmetry": "B1g", "relative_intensity": null, "raman_active": true, "kinetic_energy": "Cs 96%"}, {"frequency_cm-1": 64, "symmetry": "Ag", "relative_intensity": null, "raman_active": true, "kinetic_energy": "Cs 97%"}, {"frequency_cm-1": 73, "symmetry": "B2u (∥ b)", "relative_intensity": 4, "raman_active": false, "kinetic_energy": "Cs 49%, S 37%"}, {"frequency_cm-1": 81, "symmetry": "B1u (∥ c)", "relative_intensity": 4, "raman_active": false, "kinetic_energy": "Cs 49%, S 37%"}, {"frequency_cm-1": 83, "symmetry": "B2g", "relative_intensity": null, "raman_active": true, "kinetic_energy": "S 86%", "motion": "turns P₂S₆ groups"}, {"frequency_cm-1": 87, "symmetry": "B3g", "relative_intensity": null, "raman_active": true, "kinetic_energy": "S 57%, Cs 33%", "motion": "turns P₂S₆ groups"}, {"frequency_cm-1": 92, "symmetry": "B3u (∥ a)", "relative_intensity": 3, "raman_active": false, "kinetic_energy": "Cs 46%, S 38%, P 15%"}, {"frequency_cm-1": 97, "symmetry": "B3u (∥ a)", "relative_intensity": 2, "raman_active": false, "kinetic_energy": "S 98%", "motion": "bends P₂S₆ groups"}, {"frequency_cm-1": 100, "symmetry": "B1g", "relative_intensity": null, "raman_active": true, "kinetic_energy": "S 100%", "motion": "turns P₂S₆ groups"}, {"frequency_cm-1": 123, "symmetry": "Au", "relative_intensity": null, "raman_active": false, "kinetic_energy": "S 100%", "motion": "bends P₂S₆ groups"}, {"frequency_cm-1": 170, "symmetry": "Ag", "relative_intensity": null, "raman_active": true, "kinetic_energy": "S 89%", "motion": "bends P₂S₆ groups"}, {"frequency_cm-1": 184, "symmetry": "B1g", "relative_intensity": null, "raman_active": true, "kinetic_energy": "S 96%", "motion": "bends P₂S₆ groups"}, {"frequency_cm-1": 191, "symmetry": "B2u (∥ b)", "relative_intensity": 1, "raman_active": false, "kinetic_energy": "S 91%", "motion": "bends P₂S₆ groups"}, {"frequency_cm-1": 199, "symmetry": "B2g", "relative_intensity": null, "raman_active": true, "kinetic_energy": "S 78%, P 22%", "motion": "bends P₂S₆ groups"}, {"frequency_cm-1": 235, "symmetry": "B1u (∥ c)", "relative_intensity": 3, "raman_active": false, "kinetic_energy": "S 92%", "motion": "bends P₂S₆ groups"}, {"frequency_cm-1": 251, "symmetry": "B3g", "relative_intensity": null, "raman_active": true, "kinetic_energy": "S 72%, P 28%", "motion": "bends P₂S₆ groups"}, {"frequency_cm-1": 257, "symmetry": "B3u (∥ a)", "relative_intensity": 1, "raman_active": false, "kinetic_energy": "S 90%", "motion": "bends P₂S₆ groups"}, {"frequency_cm-1": 307, "symmetry": "Ag", "relative_intensity": null, "raman_active": true, "kinetic_energy": "S 74%, P 26%", "motion": "bends P₂S₆ groups"}, {"frequency_cm-1": 324, "symmetry": "B3g", "relative_intensity": null, "raman_active": true, "kinetic_energy": "P 57%, S 43%", "motion": "stretches P–S antisymmetrically"}, {"frequency_cm-1": 384, "symmetry": "B1u (∥ c)", "relative_intensity": 28, "raman_active": false, "kinetic_energy": "S 81%, P 19%", "motion": "stretches P–S"}, {"frequency_cm-1": 406, "symmetry": "Ag", "relative_intensity": null, "raman_active": true, "kinetic_energy": "S 96%", "motion": "stretches P–S symmetrically"}, {"frequency_cm-1": 519, "symmetry": "B2u (∥ b)", "relative_intensity": 8, "raman_active": false, "kinetic_energy": "P 65%, S 35%", "motion": "stretches P–S"}, {"frequency_cm-1": 535, "symmetry": "B1u (∥ c)", "relative_intensity": 100, "raman_active": false, "kinetic_energy": "S 54%, P 46%", "motion": "stretches P–S"}, {"frequency_cm-1": 600, "symmetry": "Ag", "relative_intensity": null, "raman_active": true, "kinetic_energy": "P 61%, S 39%", "motion": "stretches P–S symmetrically"}, {"frequency_cm-1": 658, "symmetry": "B3u (∥ a)", "relative_intensity": 86, "raman_active": false, "kinetic_energy": "P 63%, S 37%", "motion": "stretches P–S antisymmetrically"}, {"frequency_cm-1": 663, "symmetry": "B2g", "relative_intensity": null, "raman_active": true, "kinetic_energy": "P 64%, S 36%", "motion": "stretches P–S antisymmetrically"}]}, "structure": {"cell": {"a": 7.136, "b": 8.711, "c": 9.458}, "sites": [["Cs", "4g", 0, 0.2655, 0], ["P", "4i", 0, 0, 0.3429], ["S", "4h", 0, 0.1791, 0.5], ["S", "8m", 0.2377, 0, 0.2361]], "relaxed_in": "r²SCAN+rVV10", "starting_structure": "a calculated one from the Materials Project"}, "ground_state": {"method": "r²SCAN+rVV10", "program": "dft", "energy_above_hull_meV_per_atom": 0, "magnetic_order": "none"}, "notes_on_the_results": {"notes": ["The second strongest line, at 658 cm⁻¹, is 86% as strong as the strongest, so a small error could make them change places.", "The Born charges, as means over directions and each element's atoms, are 1.28 for Cs, 2.37 for P and −1.22 for S. A line's dipole needn't follow from the mean Born charges, since their principal values run from 0.73 to 3.59 for P and from −2.25 to −0.50 for S."]}, "run_times": {"this_property": ["r²SCAN+rVV10 finite-difference Γ-point phonons with their ground state (10 atoms, 45 k-points): 26 s on 16 vCPUs (AMD EPYC).", "r²SCAN DFPT permittivity and Born charges with their ground state (10 atoms, 45 k-points, further k-points of its own for the field's response): 18 s on 16 vCPUs (AMD EPYC).", "Together these used 12 vCPU-minutes."]}}